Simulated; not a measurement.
{"formula": "Zr5Ge4", "space_group": "P4_12_12", "property": "surface energy and work function", "of": {"face": "(1 1 0)", "termination": "half a plane of Zr, with 2 Ge at 0.31 Å beneath it as cut"}, "method": {"name": "r²SCAN on a slab", "program": "dft", "known_error": "In our r²SCAN tests, work functions were 0.2 eV too low on average and up to 0.7 (37 faces of 16 crystals), and five elements' mean surface energies within 21% of measurement; compounds' are untested."}, "notes": ["The surface stress is rough: in our test on one face of a metal, it went from 0.8 to 1.9 N/m with the mesh and the thickness.", "The cut leaves half of one plane on each side, and a face that ends in a whole plane can have very different values.", "The cut breaks 22.1 Zr–Ge (2.66 to 3.15 Å) and 16.2 Zr–Zr (3.12 to 3.70 Å) bonds per nm², for the two new faces together.", "The slab is bare and stoichiometric. A learned potential (PET-OMat) chose its cut and starting positions, from which r²SCAN relaxed it. A reconstruction may have been missed, and no other thickness was tried."], "caution": "The crystal's structure or ground state is in some doubt; see the notes after the results.", "structure": {"cell": {"a": 7.259, "c": 13.199}, "sites": [["Zr", "4a", 0.1714, 0.1714, 0], ["Zr", "8b", 0.0009, 0.3448, 0.2191], ["Zr", "8b", 0.0017, 0.8462, 0.1231], ["Ge", "8b", 0.0394, 0.3022, 0.8162], ["Ge", "8b", 0.1408, 0.799, 0.9218]], "relaxed_in": "r²SCAN", "starting_structure": "a calculated one from the Materials Project", "slab": {"atoms": 72, "thickness_A": 10.3, "surface_cell": {"a": 10.27, "b": 13.2, "gamma": 90.0}}}, "values": {"surface_energy_J_per_m2": 1.73, "work_function_eV": 3.45, "tensile_surface_stress_averaged_over_directions_N_per_m": 1.6, "outer_atoms_move_out_from_slab_middle_A": {"Zr": -0.19}}, "ground_state": {"method": "r²SCAN", "program": "dft", "energy_above_hull_meV_per_atom": 0, "magnetic_order": "none"}, "notes_on_the_results": {"notes": ["Another cut of this face gives 1.65 J/m².", "The remaining notes are on the crystal's structure and ground state.", "Learned potentials relaxed some other structures of this formula and put them higher, and DFT didn't calculate them, so one may still be lower."]}, "run_times": {"this_property": ["The learned potential PET-OMat, first guess at the structure, which DFT may not use (36 atoms): 12 s on 4 vCPUs (Intel Xeon).", "The learned potential PET-OMat, screening and relaxations of candidate slabs, 4 runs: from 55 s (at most 112 atoms, 1 face) to 3.0 min (at most 112 atoms, 9 faces) on 16 vCPUs (AMD EPYC), summing to 7.9 min.", "r²SCAN relaxation in a fixed cell, 5 runs (cell with vacuum): from 75 s (72 atoms, 12 k-points, 5 steps) to 4.5 min (72 atoms, 15 k-points, 5 steps) on 16 vCPUs (AMD EPYC), summing to 13 min.", "r²SCAN single point, 9 runs: from 79 s (36 atoms, 320 k-points) to 4.4 min (72 atoms, 32 k-points, cell with vacuum) on 16 vCPUs (AMD EPYC), summing to 27 min.", "Together these used 13 vCPU-hours.", "These runs were for 5 cuts of its faces together."]}}